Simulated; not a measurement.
{"formula": "Rb2Si4O9", "space_group": "P6_3/m", "property": "lattice thermal conductivity", "of": {"temperature_K": 300}, "method": {"name": "the phonons' Boltzmann equation with three-phonon, four-phonon and isotope scattering, and wave-like tunnelling between branches, on forces from r²SCAN", "program": "The DFT code, phono3py 4.13 and FourPhonon 1.3, with our own scripts for the force constants", "known_error": "In our test of r²SCAN near 300 K on 44 crystals that are bonded in three dimensions, it lay typically 13% above single crystals' measured values and 50% above polycrystals', and one in ten was off by a factor of 2."}, "notes": ["The crystal is taken as perfectly ordered, and any mixing of its elements on one kind of site, as in a solid solution, would usually lower the conductivity, and greatly if their masses differ widely.", "The conductivity is a mean over directions, for the perfect lattice as it is at 0 K, whether or not that survives to this temperature.", "The force constants were fitted to the forces in 48 randomly displaced supercells, with Born charges found by perturbation theory with r²SCAN.", "The strongest bonds set the cubic forces' share, which says little of a loosely held atom.", "The carriers' medians are weighted by the heat that each mode carries, and that of the free path needn't be the product of the other two. These medians follow whichever modes still carry the heat, so more scattering can raise them.", "Branches are counted from the lowest at each wavevector.", "The phonons' mesh has 245 wavevectors, and a listed mode's share of the heat is that of all its equivalent wavevectors together. The modes nearest Γ also stand for the longer waves that the mesh misses, so their shares, and those of the lowest frequencies, depend on the mesh.", "Tunnelling between branches is in the conductivity, and is left out of the shares of the heat and of the medians.", "An element's sites are numbered in the order in which the structure lists them.", "Wavevectors q are in the reciprocal axes of the conventional cell.", "The remaining notes are on the crystal's structure and ground state.", "The gap in r²SCAN is typically 20 to 30% too narrow, by our tests."], "caution": "The crystal's structure or ground state is in some doubt; see the notes after the results.", "values": {"conductivity_W_per_m_K": 5.3, "conductivity_by_axis_W_per_m_K": {"a": 4.2, "b": 4.2, "c": 7.3}, "isotopically_pure_conductivity_W_per_m_K": 5.3, "conductivity_in_100_nm_grains_W_per_m_K": 4.0, "conductivity_by_axis_within_one_100_nm_grain_W_per_m_K": {"a": 3.1, "b": 3.1, "c": 5.8}, "frequency_below_which_heat_is_carried_in_100_nm_grains_cm-1": {"50%": 137, "90%": 420}, "percent_of_heat_by_the_lowest_three_branches_in_100_nm_grains": 38, "lattice_thermal_diffusivity_mm2_per_s": 2.4, "isochoric_heat_capacity_MJ_per_m3_K": 2.16, "heat_carriers": {"median_free_path_nm": 16, "median_speed_km_per_s": 3.1, "median_lifetime_ps": 8.0, "percent_of_heat_capacity_that_carries_half_the_heat": 1.1}, "frequency_below_which_heat_is_carried_cm-1": {"50%": 72, "90%": 382}, "percent_of_heat_by_frequency_cm-1": {"0 to 50": 23, "50 to 100": 33, "100 to 150": 10, "150 to 200": 9, "200 to 250": 6, "250 to 300": 4, "300 to 350": 4, "350 to 400": 3, "400 to 450": 3, "450 to 500": 2, "over 500": 4}, "percent_of_heat_by_branch": {"1": 13, "2": 22, "3": 18, "4": 1, "5": 1, "6": 0, "7 to 90": 45}, "modes_that_carry_the_most_heat": [{"branch": 3, "at": "q = (1/7, 0, 0)", "equivalent_wavevectors": 6, "frequency_cm-1": 55, "speed_km_per_s": 6.2, "lifetime_ps": 18, "percent_of_heat": 7.2}, {"branch": 2, "at": "q = (1/7, 0, 1/5)", "equivalent_wavevectors": 12, "frequency_cm-1": 47, "speed_km_per_s": 3.9, "lifetime_ps": 26, "percent_of_heat": 7.2}, {"branch": 2, "at": "q = (1/7, 0, 0)", "equivalent_wavevectors": 6, "frequency_cm-1": 36, "speed_km_per_s": 4.0, "lifetime_ps": 33, "percent_of_heat": 5.9}, {"branch": 3, "at": "q = (1/7, 0, 1/5)", "equivalent_wavevectors": 12, "frequency_cm-1": 72, "speed_km_per_s": 5.3, "lifetime_ps": 11, "percent_of_heat": 5.5}, {"branch": 1, "at": "q = (1/7, 0, 1/5)", "equivalent_wavevectors": 12, "frequency_cm-1": 44, "speed_km_per_s": 3.6, "lifetime_ps": 17, "percent_of_heat": 4.0}, {"branch": 3, "at": "q = (0, 0, 1/5)", "equivalent_wavevectors": 2, "frequency_cm-1": 56, "speed_km_per_s": 6.9, "lifetime_ps": 25, "percent_of_heat": 3.9}, {"branch": 1, "at": "q = (1/7, 0, 0)", "equivalent_wavevectors": 6, "frequency_cm-1": 32, "speed_km_per_s": 3.7, "lifetime_ps": 17, "percent_of_heat": 2.6}, {"branch": 2, "at": "q = (1/7, 1/7, 1/5)", "equivalent_wavevectors": 12, "frequency_cm-1": 64, "speed_km_per_s": 3.1, "lifetime_ps": 13, "percent_of_heat": 1.8}], "heat_capacity_weighted_anharmonic_linewidth_percent_of_frequency": 1.4, "cubic_forces_at_classical_thermal_displacements_percent_of_harmonic": 13, "four_phonon_percent_of_heat_carrying_phonons_scattering": 7, "tunnelling_percent_of_conductivity": 11}, "structure": {"cell": {"a": 6.741, "c": 9.555}, "sites": [["Rb", "4f", "1/3", "2/3", 0.0591], ["Si", "2b", 0, 0, 0], ["Si", "6h", 0.3671, 0.1406, 0.25], ["O", "6h", 0.5009, 0.4232, 0.25], ["O", "12i", 0.0376, 0.8038, 0.6065]], "relaxed_in": "r²SCAN", "starting_structure": "a calculated one from the Materials Cloud three-dimensional crystals database, as copied in the data set Massive Atomic Diversity"}, "ground_state": {"method": "r²SCAN", "program": "dft", "energy_above_hull_meV_per_atom": 6, "magnetic_order": "none"}, "notes_on_the_results": {"notes": ["The conductivity would be 8% higher without four-phonon scattering, and unchanged in the relaxation-time approximation.", "Our own correction for the longest sound waves, which phono3py's mesh samples poorly, gives 13% of the conductivity.", "The grains' walls are taken to scatter every phonon. The conductivity in grains includes 0.61 W/(m K) of tunnelling, which was calculated again with the walls' scattering added to the modes' widths. The values by axis within one grain include tunnelling.", "Tunnelling isn't calculated again for the mean values without four-phonon scattering and with one isotope of each element, but is held at 0.60 W/(m K).", "By the fitted force constants, the lowest optical mode at Γ is 83 cm⁻¹, moving the atoms mostly perpendicular to c, with 99% of its kinetic energy on Rb; and the lowest mode of the waves that double the cell, at A, is 67 cm⁻¹, moving the atoms mostly perpendicular to c, with 73% of its kinetic energy on Rb, 16% on O (10% on O2) and 12% on Si. A mode can be low because its atoms are heavy, so these shares needn't show which atom is held most loosely.", "A separate calculation of its harmonic spectrum, by frozen waves, found no imaginary mode at its own wavevectors.", "The remaining notes are on the crystal's structure and ground state.", "The crystal lies 6 meV per atom above another structure of this formula, one built by analogy with a form of K₂Si₄O₉, in space group P-1."]}, "run_times": {"this_property": ["Drawing of randomly displaced supercells: 2 s on 4 vCPUs (AMD EPYC).", "r²SCAN single point, 42 runs: from 7 s (120 atoms, 2 k-points) to 29 s (150 atoms, 6 k-points) on 16 vCPUs (AMD EPYC), summing to 8.4 min.", "r²SCAN single point, 10 runs: from 12 s (90 atoms, 1 k-point) to 22 s (90 atoms, 2 k-points) on 4 vCPUs (AMD EPYC), summing to 2.9 min.", "r²SCAN DFPT permittivity and Born charges with their ground state (30 atoms, 48 k-points, further k-points of its own for the field's response): 15 s on 16 vCPUs (AMD EPYC).", "phono3py and FourPhonon, phonon Boltzmann transport with three-phonon scattering and randomly sampled four-phonon processes, after a fit of force constants to given forces (30 atoms, 245 three-phonon q-points): 8.1 min on 16 vCPUs (AMD EPYC).", "Together these used 4.7 vCPU-hours."]}}